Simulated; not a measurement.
{"molecule": "Ru(OAc)", "what": "The cross section and rate for the ionisation of (acetato)ruthenium by electrons, with its polarisability, in the gas", "formula": "C2H3O2Ru", "ligands": {"OAc": "acetato"}, "about": "Each species is calculated as one molecule in vacuum, in its lowest form found. Molecules are chosen to fill series, and some have never been made.", "series": ["The ions of M(OAc), in the gas", "The ions of RuX, in the gas", "The ions of Ru(OAc)ₙ, in the gas"], "method": {"structure": "The lowest form found of the neutral, a quartet, from starts that the learned potential OrbMol-v2 proposed. It was relaxed in ωB97X-D3(BJ), in PySCF.", "cross_section": "The binary-encounter-Bethe (BEB) model of Kim and Rudd (Phys. Rev. A 50, 3954), a formula with no fitted constant, on the binding and kinetic energies of Hartree–Fock orbitals from PySCF 2.15.1. Those are in def2-TZVP. The level with the largest share (100%) of the orbital that ωB97X-D3(BJ)'s ion lacks is moved to ωB97M-V's vertical ionisation energy, as is any that lies above that, and the others keep Hartree–Fock's energies, which are often too deep. The rates depend strongly on those levels, so they're rougher than the peak. It's the total over all the ions that a collision gives, but leaves out excitation followed by autoionisation. Orbitals of like energies are listed together. Atoms beyond Ne have that basis uncontracted, and SBKJC core potentials, after Huo and Kim (Chem. Phys. Lett. 319, 576). Ionisation from those cores is left out.", "on_G₀W₀'s_levels": "The same sum, on ωB97X-D3(BJ)'s orbitals in that basis, with their binding energies from PySCF's G₀W₀ (density-fitted, by analytic continuation), and with no level moved. Each estimates a band of the photoelectron spectrum, without spin–orbit coupling, though beyond about 20 eV a real band often breaks up into satellites. Levels that DFT puts deeper than 40 eV only keep DFT's energies, and are marked so. A level's make-up is Löwdin's, in the free atoms' orbitals. Each spin has levels of its own, which only roughly stand for the ion's multiplets.", "dipole_and_polarisability": "ωB97M-V without its VV10 term, in PySCF, with all electrons in x2c-TZVPPall and diffuse functions. The polarisability is the electronic part alone, from the dipole in small static fields."}, "checks_against_measurements": ["On 1 measured peak cross section of a transition metal's compound, BEB on Hartree–Fock's levels is off by 0.30 Å² (2.0%), but that is too few to judge. BEB on G₀W₀'s levels is off by 9.7%.", "The rates, and the cross sections away from the peak, aren't checked.", "On 23 measured first photoelectron bands of transition metals' compounds (mostly closed shells), G₀W₀ is off by a mean of 0.25 eV (2.6%) and at most 0.7 eV, which passes the limit of 5% that was set beforehand. Their deeper levels aren't checked.", "On 16 measured polarisabilities (of hydrides, halides, three metallocenes and OsO4), ωB97M-V is off by a mean of 0.31 Å³ (3.6%), which passes the limit of 6% that was set beforehand, as do its trends. It had no case like this one, so this counts as unchecked."], "vertical_ionisation_energy_eV": {"ωB97M-V": 7.97, "PBE0-D3(BJ)": 7.81, "r²SCAN-D4": 7.71, "B2GP-PLYP-D3(BJ)": 7.89, "CCSD(T)": 7.83}, "Hartree–Fock_orbitals_[binding_eV,kinetic_eV,electrons]": [[9.1, 66.3, 2, "moved to the ionisation energy"], [9.7, 73.5, 1], [10.9, 66.6, 4], [11.2, 59.9, 1], [11.6, 64.8, 1], [11.8, 56.3, 1], [12.4, 64.2, 1], [12.7, 59.8, 1], [13.1, 66.5, 1], [14.2, 37.4, 2], [14.7, 34.7, 2], [16.4, 35.3, 2], [17.2, 53.7, 2], [17.3, 48.2, 2], [19.6, 58.5, 2], [26.7, 38.5, 2], [34.6, 76.8, 2], [37.9, 67.4, 2], [55.4, 60.1, 3], [61.5, 59.5, 3], [83.2, 37.1, 1], [88.2, 36.7, 1], [306.8, 436.0, 4], [557.9, 794.4, 4]], "BEB_cross_section_Å²": {"8 eV": 0.00393, "10 eV": 0.29, "12 eV": 0.833, "15 eV": 2.2, "20 eV": 4.87, "30 eV": 8.8, "50 eV": 12.2, "70 eV": 13.2, "100 eV": 13.2, "200 eV": 11.0, "500 eV": 6.75, "1000 eV": 4.16}, "its_peak": {"eV": 84, "Å²": 13.3}, "BEB_rate_coefficient_for_Maxwellian_electrons_m³_per_s": {"kT = 2 eV": {"value": 4.8e-16, "with_the_methods'_highest_and_lowest_ionisation_energies": [4.8e-16, 5.3e-16]}, "kT = 3 eV": {"value": 3.2e-15, "with_the_methods'_highest_and_lowest_ionisation_energies": [3.2e-15, 3.4e-15]}, "kT = 5 eV": {"value": 1.9e-14, "with_the_methods'_highest_and_lowest_ionisation_energies": [1.9e-14, 1.9e-14]}, "kT = 10 eV": {"value": 9.1e-14, "with_the_methods'_highest_and_lowest_ionisation_energies": [9.1e-14, 9.3e-14]}}, "on_G₀W₀'s_levels": {"G₀W₀_levels_[binding_eV,kinetic_eV,electrons,make-up]": [[7.8, 65.3, 2, "97% Ru 4d"], [8.1, 73.4, 1, "56% Ru 4d, 39% O 2p"], [9.2, 66.1, 3, "88% Ru 4d"], [9.6, 70.1, 1, "67% Ru 4d, 32% O 2p"], [10.2, 64.4, 2, "94% O 2p"], [10.8, 59.8, 2, "67% O 2p"], [11.2, 66.6, 1, "63% O 2p, 33% Ru 4d"], [11.3, 59.4, 1, "48% O 2p, 24% Ru 4d"], [13.3, 38.1, 2, "41% C 2p, 30% O 2p"], [13.9, 37.9, 2, "45% C 2p, 30% H 1s"], [15.3, 37.5, 2, "50% C 2p, 33% O 2p"], [15.4, 49.2, 2, "45% O 2p, 34% C 2p"], [15.6, 52.4, 2, "52% O 2p, 21% C 2p"], [17.5, 57.0, 2, "34% O 2p"], [23.6, 39.3, 2, "48% C 2s, 26% H 1s"], [29.3, 78.2, 2, "67% O 2s, 29% C 2p"], [32.3, 67.9, 2, "54% O 2s, 26% C 2s"], [50.5, 60.3, 3, "100% Ru 4p", "DFT's"], [53.1, 60.1, 3, "100% Ru 4p", "DFT's"], [74.1, 37.4, 1, "99% Ru 4s", "DFT's"], [76.4, 37.3, 1, "99% Ru 4s", "DFT's"], [280.8, 435.5, 4, "99% C 1s", "DFT's"], [522.0, 793.8, 4, "100% O 1s", "DFT's"]], "BEB_cross_section_Å²": {"8 eV": 0.0304, "10 eV": 0.568, "12 eV": 1.63, "15 eV": 3.47, "20 eV": 6.74, "30 eV": 11.1, "50 eV": 14.7, "70 eV": 15.7, "100 eV": 15.5, "200 eV": 12.7, "500 eV": 7.71, "1000 eV": 4.73}, "its_peak": {"eV": 79, "Å²": 15.8}, "BEB_rate_coefficient_for_Maxwellian_electrons_m³_per_s": {"kT = 2 eV": 8.2e-16, "kT = 3 eV": 5.1e-15, "kT = 5 eV": 2.7e-14, "kT = 10 eV": 1.2e-13}, "agreement": "Its first level, at 7.77 eV, is 2% below ωB97M-V's vertical ionisation energy without its spin–orbit shift. Its peak is 18% above that on Hartree–Fock's levels, and its rate at kT = 3 eV is 59% above theirs."}, "in_ωB97M-V": {"dipole_moment_D": 2.25, "mean_polarisability_Å³": 9.57}, "atoms_in_ωB97X-D3(BJ)_Å": "Ru 0.000 0.000 0.000; O 0.261 0.515 -2.142; C 1.490 0.219 -2.070; C 2.373 0.379 -3.279; O 1.982 -0.189 -0.977; H 3.209 -0.318 -3.232; H 1.796 0.235 -4.191; H 2.773 1.396 -3.281", "run_times": ["ωB97X-D3(BJ) relaxations of a neutral species, with its vibrations, and its single points in four functionals and with spin–orbit coupling, and its ions at that structure, its Hartree–Fock orbitals and its dipole in small fields, in PySCF (8 atoms): 2,244 s on 4 vCPUs (AMD EPYC).", "ωB97X-D3(BJ) single points of a neutral and its cation, with the neutral's Hartree–Fock orbitals and G0W0 levels, in PySCF (8 atoms): 54 s on 4 vCPUs (Intel Xeon)."]}